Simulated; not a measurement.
{"formula": "RbTlCoBr4", "space_group": "P2_1/m", "property": "effective masses", "method": {"name": "r²SCAN+U+rVV10 without spin–orbit coupling or phonons, as the bare bands' conductivity masses, averaged over each edge's carriers at 300 K", "program": "The DFT code and BoltzTraP2 26.3.1"}, "notes": ["A carrier's mass is the harmonic mean over directions.", "The distance to the next band is the least at one k-point, among the states within 0.1 eV of the edge.", "The masses are averaged over magnetic domains.", "Spin–orbit coupling on its heavy atoms can change the masses markedly.", "The moments are held in their order, which a real crystal may have lost at 300 K. Another order, even of nearly the same energy, can halve or double a heavy mass.", "These masses can depend strongly on the U, and with the same U two codes differed by a quarter in one of our tests. Real carriers in such a crystal may hop as small polarons, which are left out.", "The remaining notes are on the crystal's structure and ground state.", "In our tests on five chlorides and bromides, the gap in r²SCAN with a U was up to 1.5 eV too narrow.", "r²SCAN+U+rVV10 can choose the wrong magnetic order, or give one to a crystal that really has none."], "caution": "Some of these results are doubtful; see the notes after them.", "structure": {"cell": {"a": 7.079, "b": 7.313, "c": 9.435, "beta": 109.57}, "sites": [["Rb", "2e", 0.1992, 0.25, 0.035], ["Tl", "2e", 0.2938, 0.25, 0.5829], ["Co", "2e", 0.7995, 0.25, 0.2226], ["Br", "2e", 0.5746, 0.25, 0.3641], ["Br", "2e", 0.6417, 0.25, 0.951], ["Br", "4f", 0.0255, -0.0059, 0.291]], "relaxed_in": "r²SCAN+U+rVV10 (U = 2.3 eV on Co)", "starting_structure": "a calculated one from the Alexandria database"}, "values": {"electron_mass_mₑ": 10, "electron_masses_by_direction_mₑ": {"at 5° from [10−1]": 6.2, "along b": 14, "at 13° from [101]": 14}, "electron_density_of_states_mass_mₑ": 6.9, "effective_density_of_conduction_states_at_300_K_per_cm3": 4.6e+20, "distance_to_the_next_conduction_band_of_its_spin_eV": 0.0, "hole_mass_mₑ": 7.7, "hole_masses_by_direction_mₑ": {"along b": 5.7, "at 8° from a": 7.8, "at 8° from the normal to the ab plane": 12}, "hole_density_of_states_mass_mₑ": 9.5, "effective_density_of_valence_states_at_300_K_per_cm3": 7.4e+20, "distance_to_the_next_valence_band_of_its_spin_eV": 0.0}, "ground_state": {"method": "r²SCAN+U+rVV10", "program": "dft", "energy_above_hull_meV_per_atom": 8, "magnetic_order": "antiferromagnetic"}, "notes_on_the_results": {"notes": ["The magnetic cell is twice as large as the crystal's primitive cell. That folds the bands, so the next band can be the same one, brought from another wavevector."], "on_the_method": {"known_error": "We have no test on magnets or on bands as narrow as its electrons' and holes', whose masses depend strongly on the functional and the U, and whose real carriers often hop as small polarons."}}, "run_times": {"this_property": ["r²SCAN+U+rVV10 single point with band energies, 9 runs (28 atoms, 54 k-points, spin-polarised): from 44 s (bands at 37 k-points) to 4.7 min (bands at 160 k-points) on 16 vCPUs, summing to 23 min.", "BoltzTraP2, band interpolation and Boltzmann transport (28 atoms, 32 bands, 625 irreducible k-points): 43 s on 4 vCPUs (Intel Xeon).", "Together these used 6.2 vCPU-hours."]}}